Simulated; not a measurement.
{"formula": "BaLu2O4", "space_group": "Pnma", "property": "Seebeck coefficient against doping and temperature", "of": {"carriers": "holes"}, "method": {"name": "Boltzmann equation at a constant relaxation time, on r²SCAN's bands with spin–orbit coupling", "program": "The DFT code and BoltzTraP2 26.3.1", "known_error": "In our only tests with gaps over 1 eV in r²SCAN, on three oxides and TiCoSb, whose gaps reach 2.2 eV, it fell short of all 14 measured coefficients, typically by a third. Our checks add no k-points between the lines that a note describes, so a value can occasionally be off by several times what they show, above all where many bands cross near an edge, as in a supercell."}, "notes": ["r²SCAN puts lutetium's filled 4f level too high, which may make the holes too heavy. In our tests on 66 wide-gap oxides of Lu, their conductivity mass in r²SCAN was typically 1.5 times that on HSE06's bands, and in 20 it was over twice that.", "Each mass is that of one parabolic band with as many holes and the same conductivity or Seebeck coefficient.", "The values without an axis are for grains of all orientations side by side.", "While one sign of carrier conducts, the coefficient depends on how the relaxation time changes with energy, and not on its length. The second set of values has scattering in proportion to the density of states, which in doped crystals missed measurements by more, nearly always falling short, and sometimes had the wrong sign.", "Doping only moves the Fermi level in the static crystal's bands, which is crude at 10²¹ per cm³. Phonon drag and polarons are left out, and whether the crystal can be so doped or so heated isn't calculated.", "The remaining notes are on the crystal's structure and ground state.", "The gap in r²SCAN is typically 20 to 30% too narrow, by our tests."], "caution": "Some of these results are doubtful; see the notes after them.", "values": {"net_doping_per_cm3": [1e+18, 1e+19, 1e+20, 1e+21], "seebeck_coefficient_microvolt_per_K": {"300 K": [662, 465, 275, 109], "600 K": [761, 563, 366, 179], "900 K": [811, 612, 414, 221]}, "seebeck_coefficient_with_scattering_by_density_of_states_microvolt_per_K": {"300 K": [562, 365, 182, 62], "600 K": [685, 487, 292, 119], "900 K": [746, 548, 351, 163]}, "seebeck_coefficient_by_axis_microvolt_per_K": {"a": {"300 K": [618, 421, 235, 104], "600 K": [735, 537, 341, 160], "900 K": [786, 588, 390, 197]}, "b": {"300 K": [685, 487, 296, 128], "600 K": [785, 586, 389, 200], "900 K": [830, 631, 433, 238]}, "c": {"300 K": [657, 459, 265, 78], "600 K": [729, 531, 333, 141], "900 K": [776, 578, 380, 186]}}, "conductivity_over_relaxation_time_1e18_per_ohm_m_s": {"300 K": [0.008, 0.08, 0.77, 6.3], "600 K": [0.0059, 0.058, 0.58, 5.2], "900 K": [0.0045, 0.045, 0.45, 4.1]}, "conductivity_over_relaxation_time_by_axis_1e18_per_ohm_m_s": {"a": {"300 K": [0.0046, 0.046, 0.41, 2.5], "600 K": [0.0026, 0.026, 0.25, 2.0], "900 K": [0.0018, 0.018, 0.17, 1.5]}, "b": {"300 K": [0.011, 0.11, 1.1, 10], "600 K": [0.0098, 0.098, 0.98, 9.4], "900 K": [0.0084, 0.084, 0.84, 8.0]}, "c": {"300 K": [0.0083, 0.083, 0.81, 6.0], "600 K": [0.0052, 0.052, 0.5, 4.1], "900 K": [0.0034, 0.034, 0.33, 2.9]}}, "fermi_level_below_the_valence_band_top_eV": {"300 K": [-0.13, -0.07, 0.0, 0.08], "600 K": [-0.33, -0.21, -0.09, 0.05], "900 K": [-0.56, -0.38, -0.2, -0.01]}, "conductivity_mass_in_electron_masses": {"300 K": [3.5, 3.5, 3.7, 4.4], "600 K": [4.8, 4.8, 4.9, 5.5], "900 K": [6.2, 6.2, 6.3, 6.8]}, "seebeck_mass_in_electron_masses": {"300 K": [3.7, 3.7, 3.9, 4.0], "600 K": [4.0, 4.0, 4.0, 4.0], "900 K": [3.9, 3.9, 3.9, 3.8]}, "highest_power_factor_over_relaxation_time_1e10_W_per_m_K2_s": {"300 K": 8.4, "600 K": 17, "900 K": 20}, "doping_at_that_power_factor_per_cm3": {"300 K": 5e+20, "600 K": 1e+21, "900 K": 1e+21}, "seebeck_coefficient_at_that_power_factor_microvolt_per_K": {"300 K": 155, "600 K": 179, "900 K": 221}, "gap_of_these_bands_eV": 3.4}, "structure": {"cell": {"a": 10.299, "b": 3.379, "c": 11.93}, "sites": [["Ba", "4c", 0.2463, 0.25, 0.1499], ["Lu", "4c", 0.0724, 0.25, 0.3897], ["Lu", "4c", 0.0782, 0.25, 0.8921], ["O", "4c", 0.07, 0.25, 0.5738], ["O", "4c", 0.2908, 0.25, 0.8461], ["O", "4c", 0.3866, 0.25, 0.5179], ["O", "4c", 0.4804, 0.25, 0.2825]], "relaxed_in": "r²SCAN", "starting_structure": "a calculated one from the Materials Project"}, "ground_state": {"method": "r²SCAN", "program": "dft", "energy_above_hull_meV_per_atom": 0, "magnetic_order": "none"}, "notes_on_the_results": {"notes": ["The bands have a gap of 3.40 eV, against a gap of 3.54 eV without spin–orbit coupling.", "Within 0.3 eV of their top, the valence bands have maxima at Γ (one valley), at the zone-boundary point k = (0.5, 0, 0) (one valley, 0.05 eV lower), at Γ (one valley, 0.10 eV lower), at Γ (one valley, 0.13 eV lower) and further off at other points. Here k is in the reciprocal axes of the conventional cell. Valleys with a barrier of under 15 meV between them count as one. Where two bands cross, the interpolation can make the crossing look like a valley.", "The sums count the calculated bands' states within 1.2 eV of the band edges, with BoltzTraP2's limit on the Fermi function's argument (fd._FD_XMAX) set to 60. For the second set, our script finds the mean squared velocity at each energy in bins of 0.005 meV, on up to eight randomly shifted k-meshes.", "BoltzTraP2 interpolated the bands from 459 k-points that symmetry leaves distinct, and misses further points near the edges by about 1 meV. The crystal's lattice planes lie up to 11.9 Å apart, so each k-point near a band edge was put on a line of 16 across the zone, at right angles to those planes. As a check, the sums were repeated with lines of half as many, and with a Fourier series that is smoother from one line to the next, each time with other random shifts. That changes the given tables of Seebeck coefficients and conductivities by 2% or less, with a coefficient's size taken as at least 86 μV/K and at most 500.", "The highest power factor is sought among the dopings of 10¹⁷ to 10²¹ per cm³ that give the coefficient the carriers' own sign, and leave the Fermi level within 0.5 eV of the gap. At 600 and 900 K it is still rising at one of those limits.", "The remaining notes are on the crystal's structure and ground state.", "Learned potentials relaxed some other structures of this formula and put them higher, and DFT didn't calculate them, so one may still be lower."]}, "run_times": {"this_property": ["r²SCAN+SOC single point with band energies, 6 runs (28 atoms, 24 k-points): from 59 s (bands at 28 k-points) to 12 min (bands at 113 k-points) on 16 vCPUs, summing to 29 min.", "BoltzTraP2, band interpolation and Boltzmann transport, 3 runs (28 atoms, 36 bands): from 23 s (244 irreducible k-points) to 28 s (459 irreducible k-points) on 4 vCPUs (AMD EPYC), summing to 75 s.", "BoltzTraP2, band interpolation and search for valleys (28 atoms, 36 bands, 126 irreducible k-points): 3 s on 4 vCPUs (AMD EPYC).", "Together these used 7.7 vCPU-hours."]}}